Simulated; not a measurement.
{"formula": "TiAgZnIn", "space_group": "P4mm", "property": "Bader charges", "method": {"name": "r²SCAN, with Bader's analysis of the density", "program": "our DFT code", "known_error": "In our tests on over 100 crystals, our DFT code's and VASP's mean charges of an element differed by 0.01 e in the median, and by about 0.3 e at most, in perchlorates, where our DFT code's match a calculation with all the electrons."}, "notes": ["A Bader charge is not an oxidation state: in a salt it's usually smaller, and in an alloy it also counts how the atoms share the space.", "Our own script averages the atoms' charges, and gives any maximum of the density on a bond between two like atoms of a non-metal or metalloid to those atoms.", "The remaining notes are on the crystal's structure and ground state.", "r²SCAN can give a metal moments that are too large, or that the real one lacks, and can choose the wrong order."], "caution": "Some of these results are doubtful; see the notes after them.", "structure": {"cell": {"a": 2.995, "c": 7.785}, "sites": [["Ti", "1a", 0, 0, 0], ["Ag", "1a", 0, 0, 0.4461], ["Zn", "1b", 0.5, 0.5, 0.2256], ["In", "1b", 0.5, 0.5, 0.7209]], "relaxed_in": "r²SCAN", "starting_structure": "a calculated one from the Alexandria database"}, "values": {"mean_charges_e": null}, "ground_state": {"method": "r²SCAN", "program": "our DFT code", "energy_above_hull_meV_per_atom": 61, "magnetic_order": "antiferromagnetic"}, "notes_on_the_results": {"notes": ["A run for this analysis departs from the ground state's: a moment differs by 0.79 μB. So one of the two isn't converged, or they are in different states. For that reason its figures, which follow, don't count as the crystal's values.", "Bader charges, in e, as each element's mean: Ti +0.93, Ag −0.28, Zn −0.38 and In −0.27.", "The atoms' regions have mean volumes, in Å³, of: Ti 13.4, Ag 18.4, Zn 16.2 and In 21.8."]}, "run_times": {"this_property": ["Our DFT code, r²SCAN single point with Bader charges, 2 runs (8 atoms, 1,536 k-points, spin-polarised): 54 to 59 s each on 16 vCPUs (AMD EPYC)."]}}